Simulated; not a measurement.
{"formula": "Ag2SbTe", "space_group": "Amm2", "property": "relaxed structure and formation energy", "method": {"name": "r²SCAN", "program": "dft", "known_error": "On compounds other than oxides and halides in our tests, it missed measured formation enthalpies by 0.06 eV per atom and volumes by 1.6% on average. Its competing phases and elements may have used any of our builds. Put on one zero, their energies agreed within 0.13 meV per atom in nine of ten, but about one magnetic run in fifty ended in another state."}, "notes": ["A learned potential took the relaxation's first steps, and DFT finished it. No distortion of lower symmetry was looked for, except any that an order of spins or orbitals brings, so the crystal may be unstable against one.", "The values with spin–orbit coupling rest on a further run, with no atom moved. All the others leave it out.", "The hull is built from a list of measured and predicted phases of these elements, in the same method. Most of those were relaxed by a learned potential and then loosely by DFT, which in a few left the potential's cell as it was.", "In our tests the cohesive energies of 22 transition metals missed by 0.4 eV per atom on average, and a compound carries its elements' errors in proportion.", "The states at the Fermi level are averaged over about 0.1 eV.", "A label such as Ag1 counts that element's sites, in the structure's order.", "The formation energy is relative to fcc Ag, rhombohedral Sb and trigonal Te.", "Our list of phases has no other structure of this formula, so none was compared."], "values": {"formation_energy_eV_per_atom": 0.062, "energy_above_hull_meV_per_atom": 139, "cohesive_energy_eV_per_atom": 2.58, "band_gap_eV": 0.0, "states_at_fermi_level_per_eV_per_atom": 0.34, "unenhanced_sommerfeld_coefficient_mJ_per_K2_per_mol_of_atoms": 0.8, "density_g_per_cm3": 8.05, "volume_Å3_per_atom": 23.97, "magnetic_order": "none", "formation_energy_with_spin_orbit_eV_per_atom": 0.063, "band_gap_with_spin_orbit_eV": 0.0, "states_at_fermi_level_with_spin_orbit_per_eV_per_atom": 0.34, "dimensions_of_bonding": 3, "is_polar": true, "nearest_neighbours_Å": {"Ag–Sb": 2.9, "Ag–Ag": 3.0, "Te–Te": 3.07}, "neighbours": {"Ag1": "1 Sb at 2.90 Å, 6 Ag (4 at 3.00 and 2 at 3.07 Å) and 4 Te at 3.09 Å", "Ag2": "6 Ag (4 at 3.00 and 2 at 3.07 Å), 4 Sb at 3.01 Å and 1 Te at 3.07 Å", "Sb": "5 Ag (1 at 2.90 and 4 at 3.01 Å), 2 Sb at 3.07 Å and 2 Te at 3.52 Å", "Te": "2 Te at 3.07 Å, 5 Ag (1 at 3.07 and 4 at 3.09 Å) and 2 Sb at 3.52 Å"}, "lowest_mixture_of_other_formulas": [{"formula": "Ag2Te", "space_group": "P2_1/c", "share_of_atoms": 0.75, "formation_energy_eV_per_atom": -0.103, "structure_is_from": "our own calculations"}, {"formula": "Sb", "share_of_atoms": 0.25}], "energy_above_that_mixture_meV_per_atom": 139}, "structure": {"cell": {"a": 4.271, "b": 3.066, "c": 14.644}, "sites": [["Ag", "2a", 0, 0, 0], ["Ag", "2b", 0.5, 0, 0.4013], ["Sb", "2a", 0, 0, 0.8018], ["Te", "2b", 0.5, 0, 0.6109]], "relaxed_in": "r²SCAN", "before_relaxation": {"source": "a calculated one from the Alexandria database", "space_group": "Amm2", "cell": {"a": 4.292, "b": 3.084, "c": 14.55}, "sites": [["Ag", "2a", 0, 0, 0], ["Ag", "2b", 0.5, 0, 0.3995], ["Sb", "2a", 0, 0, 0.7964], ["Te", "2b", 0.5, 0, 0.6117]]}}, "notes_on_the_results": {"notes": ["Through its 4 Te, Ag1 shares edges with 4 Ag, and corners with 8 Ag (Ag–Te–Ag 58 to 117°). Through its 1 Te, Ag2 shares corners with 4 Ag (Ag–Te–Ag 58°). That count leaves out Sb.", "No lower state came from starting with parallel or opposed spins."]}, "run_times": {"relaxation_and_ground_state": ["The learned potential PET-MAD, first guess at the structure, which DFT may not use (4 atoms): 15 s on 4 vCPUs (AMD EPYC).", "r²SCAN single point, 9 runs: from 7 s (4 atoms, 336 k-points, light settings) to 37 s (8 atoms, 168 k-points, spin-polarised, light settings) on 4 vCPUs, summing to 2.7 min.", "r²SCAN single point (8 atoms, 192 k-points, spin-polarised, light settings): 10 s on 16 vCPUs (AMD EPYC).", "r²SCAN relaxation (4 atoms, 450 k-points, 9 steps): 32 s on 4 vCPUs (Intel Xeon).", "r²SCAN relaxation (4 atoms, 2,250 k-points, 7 steps): 97 s on 16 vCPUs (Intel Xeon).", "r²SCAN single point with band energies (4 atoms, 450 k-points, bands at 412 k-points): 15 s on 4 vCPUs (AMD EPYC).", "r²SCAN single point with density of states (4 atoms, 1,600 k-points): 28 s on 4 vCPUs (Intel Xeon).", "r²SCAN+SOC single point with density of states (4 atoms, 1,600 k-points): 1.7 min on 16 vCPUs (Intel Xeon).", "Together these used 72 vCPU-minutes."]}}